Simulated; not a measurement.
{"step": "HBr* → Br* + H*", "face": "γ-TiAl(110)", "about": "Part of a network of reactions for the thermal atomic layer deposition of TiAl on itself. The slab was cut from the crystal at rev-vdW-DF2's lattice (a = 2.808, c = 4.064 Å), and is 8.4 Å thick, with its lowest 57% of atoms held and Al outermost. Its indices are those of the usual four-atom cell, whose a is √2 times that one. In rev-vdW-DF2 it had the lowest surface energy, by only 1 to 3%, of 8 endings of 5 low-index faces that aren't polar, each in its smallest cell, at chemical potentials midway between those of the film's equilibria with its two neighbouring solids. In rev-vdW-DF2's tests of this slab with Cl, CO and an adatom, a finer k-mesh than the energies' moved an energy of adsorption by up to 0.02 eV (1.3%), a wider cell (where the site was the same) by 0.02 eV (1.4%), and more held layers by 0.09 eV (6.0%), where the percentages are of those energies' mean size. The film is taken to be this form of the crystal, though it may grow in another, or be amorphous. The clean slab has no moment in rev-vdW-DF2, but r²SCAN+rVV10 has a magnetic state that is 5 meV an atom lower, which isn't used.", "method": "Plane-wave PAW DFT in our DFT code. rev-vdW-DF2 made the structures and vibrations, from starts that learned potentials proposed, and r²SCAN+rVV10, optB88-vdW and RPBE are single points on those structures. optB88-vdW is close kin to rev-vdW-DF2, so their agreement shows little, and RPBE has no dispersion, so it binds large fragments too weakly. A star marks what is adsorbed. Each fragment is alone in its cell on a clean face, where a film that grows is crowded and rough. Energies are electronic, with no zero-point energy unless they say so. The slab is Al48Ti36, with its lowest 48 atoms held, in a cell of 1.37 nm² by 25 Å, with a dipole correction. Its k-mesh is 2×2 shifted for structures and 3×3 for energies, which are extrapolated from a Gaussian smearing of 0.2 eV. Each energy had a search for lower electronic states. rev-vdW-DF2's also tested for a magnet, and the other methods have spin only where it found one. Wavenumbers are with the slab held still, so by the reduced mass the stretch of a bond to one of its atoms is too low, by up to about half where that atom is much the lighter. Reactants and products are each at their lowest found, and apart, from runs that aren't among those timed here. Free molecules and solids were relaxed in rev-vdW-DF2 too, in cells and meshes of their own, and each method has one cutoff for them and the slab. Atoms count as bonded within 1.22 times the sum of their covalent radii plus 0.1 Å, and hollows of different stacking aren't told apart.", "search": "The learned potential PET-MAD began 18 scans and 40 guesses with the bonds half made, and refined the lowest, which it also tried at 24 other places. Another learned potential climbed from 32 copies of the lowest tops. DFT tried 3 of the lowest paths, and a lower one may exist. Moves between sites and conformers are taken to be faster than the step. One calculator jumped between all these structures, which is the likely cause of any warning on its trajectory's energy.", "known_errors": ["Against 15 barriers of small molecules on Ru, Rh, Ir and NiAl, derived from measurements (three are those of functionals that match molecular beams, one of them RPBE), the mean absolute error was 0.41 eV (46% of the mean size) in rev-vdW-DF2, 0.50 (55%) in r²SCAN+rVV10, 0.35 (39%) in optB88-vdW and 0.16 (18%) in RPBE. On average rev-vdW-DF2 put the 7 from the gas 0.56 eV (77%) too low, the 5 splittings on the surface 0.29 eV (31%) too low and the 3 recombinations 0.28 eV (22%) too high. In rev-vdW-DF2, 29 differences between them of over 0.2 eV (0.87 on average) were 58% off, and 86% had the right sign. So rev-vdW-DF2 missed our pass mark (0.2 eV and 25%, with differences under 50% off and 85% right in sign). RPBE met it. Trends between faces are barely tested. No measured case had a halogen, a precursor or a large ligand, or was on Mo or a silicide.", "A random 162 steps were searched again on PET-MAD alone, about three times as hard and from another seed. In rev-vdW-DF2 its top was over 0.1 eV lower (about 14% of a typical barrier) in 24, and that much higher in 11. Only 10 of the lower ones were converged saddles that lead to the products, and those were at most 0.5 eV lower.", "As a test of the program alone, VASP made r²SCAN+rVV10 single points on the same structures for 1099 steps of smaller fragments without spin. Its barriers differed from our DFT code's by a mean 0.004 eV (0.6% of their mean size), and by at most 0.03."], "outcome": "The top is a saddle that was converged on DFT's forces, with a negative curvature along its mode. DFT relaxations from its two sides gave the structures before and after it. Those could stop at 0.05 eV/Å, so either may be a shelf and no true minimum.", "top_above_the_reactants_eV": {"rev-vdW-DF2": 0.01, "r²SCAN+rVV10": 0.02, "optB88-vdW": 0.02, "RPBE": 0.06, "range": "0.05 eV, of values near zero (0.01 eV without RPBE)"}, "top_above_the_free_molecule_eV": {"rev-vdW-DF2": -0.28, "r²SCAN+rVV10": -0.25, "optB88-vdW": -0.29, "RPBE": 0.04, "range": "0.33 eV, 153% of their mean size (0.04 eV without RPBE)", "signs": "differ, but only by RPBE's"}, "reaction_energy_eV": {"rev-vdW-DF2": -1.72, "r²SCAN+rVV10": -1.83, "optB88-vdW": -1.74, "RPBE": -1.53, "range": "0.30 eV, 18% of their mean size (0.11 eV without RPBE)", "signs": "agree"}, "rates": {"about": "By transition-state theory, at kT/h over the highest in free energy of the top and the two sides, with no tunnelling, diffusion or count of equivalent paths. Where two fragments meet, a constant is per site, and is to be multiplied by both coverages. The adsorbate's atoms vibrate harmonically on a rigid slab, with imaginary modes and those under 50 cm⁻¹ raised to that, which understates the entropy of what is loosely bound.", "°C": [200, 300, 400], "forward": {"rev-vdW-DF2_zero_point_change_to_the_top_eV": -0.03, "rev-vdW-DF2_prefactor_over_the_top_at_300_°C_per_s": "1.0e+12", "log10_rate_constant_per_s": {"rev-vdW-DF2": [12.1, 12.1, 12.1], "r²SCAN+rVV10": [12.1, 12.1, 12.0], "optB88-vdW": [12.0, 12.0, 12.0], "RPBE": [11.7, 11.7, 11.8], "range": [0.4, 0.4, 0.3], "range_without_RPBE": [0.1, 0.1, 0.1]}}, "backward": {"rev-vdW-DF2_zero_point_change_to_the_top_eV": -0.05, "rev-vdW-DF2_prefactor_over_the_top_at_300_°C_per_s": "8.3e+12", "log10_rate_constant_per_s": {"rev-vdW-DF2": [-5.0, -1.8, 0.4], "r²SCAN+rVV10": [-6.3, -2.9, -0.5], "optB88-vdW": [-5.4, -2.1, 0.2], "RPBE": [-3.5, -0.5, 1.5], "range": [2.8, 2.4, 2.0], "range_without_RPBE": [1.3, 1.1, 0.9]}}, "from_the_gas": {"about": "Of an ideal gas that is trapped at every collision, and then either leaves or takes this step, on 15 sites a nm².", "collisions_per_site_and_s_at_10_Pa": [9000.0, 8200.0, 7500.0], "log10_chance_per_collision": {"rev-vdW-DF2": [-0.1, -0.2, -0.3], "r²SCAN+rVV10": [-0.1, -0.3, -0.4], "optB88-vdW": [-0.1, -0.2, -0.3], "RPBE": [-2.7, -2.6, -2.5], "range": [2.6, 2.4, 2.2], "range_without_RPBE": [0.0, 0.1, 0.1]}}}, "in_rev-vdW-DF2": {"apart": {"HBr*": "no bond to the slab", "Br*": "Br to 2 Al", "H*": "H to 1 Al and 2 Ti"}, "along_the_path": {"before": {"eV_against_the_top_on_the_structures_mesh": -0.01, "parting_Br1–H2_Å": 1.49, "bonded": "no bond to the slab"}, "top": {"eV_against_the_top_on_the_structures_mesh": 0.0, "parting_Br1–H2_Å": 1.54, "bonded": "no bond to the slab"}, "after": {"eV_against_the_top_on_the_structures_mesh": -1.84, "parting_Br1–H2_Å": 3.16, "bonded": "Br to 1 Al; H to 1 Al and 2 Ti"}}, "at_the_top": {"bonds_to_the_slab_Å": "none, and the nearest contact is 2.45 Å", "own_bonds_Å": {"Br1–H2": 1.54}, "bader_charge_e": -0.25, "bader_charges_e": {"Br1": -0.31, "H2": 0.06}, "work_function_eV": {"clean": 4.29, "with_it": 4.5}, "largest_move_of_a_slab_atom_Å": 0.05, "wavenumbers_cm-1": "33i 22 28 343 380 1382", "structure_Å": "Br1 0.00 0.00 2.81; H2 0.58 0.00 1.38"}}, "notes": ["No barrier was sought between the gas and its adsorbed state."], "run_times": ["a search for a fragment's poses with the learned potential PET-MAD (86 atoms): 185 s on 16 vCPUs (AMD EPYC).", "a search for a step's saddles with the learned potential PET-MAD (86 atoms): 1,413 s on 16 vCPUs (Intel Xeon).", "rev-vdW-DF2 search for a saddle and its ends in our DFT code, with the learned potential PET-MAD choosing the steps (86 atoms): 1,132 s on 16 vCPUs (AMD EPYC).", "rev-vdW-DF2 relaxation of a slab in our DFT code (84 atoms): 24 s on 16 vCPUs (AMD EPYC).", "rev-vdW-DF2 single point on a slab in our DFT code, with a search for lower electronic states, 3 runs (84 to 86 atoms): 22 to 1,017 s each on 16 vCPUs (AMD EPYC, Intel Xeon).", "r²SCAN+rVV10 single point on a slab in our DFT code, with a search for lower electronic states, 2 runs (84 to 86 atoms): 85 to 103 s each on 16 vCPUs (AMD EPYC).", "optB88-vdW single point on a slab in our DFT code, with a search for lower electronic states, 2 runs (84 to 86 atoms): 35 to 44 s each on 16 vCPUs (AMD EPYC).", "RPBE single point on a slab in our DFT code, with a search for lower electronic states, 2 runs (84 to 86 atoms): 26 to 50 s each on 16 vCPUs (AMD EPYC, Intel Xeon).", "searches for saddles and their ends with a learned potential, and not DFT (86 atoms): 21 s on one shared H100.", "rev-vdW-DF2 force constants of an adsorbate by finite differences in our DFT code (86 atoms): 595 s on 16 vCPUs (Intel Xeon)."]}